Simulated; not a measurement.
{"formula": "RbLiTiCl6", "space_group": "P312", "property": "spin–orbit splittings at the band edges", "method": {"name": "r²SCAN with spin–orbit coupling", "program": "dft", "known_error": "In our tests on 11 semiconductors with no atom heavier than tellurium, r²SCAN's split-off energies were typically 5% under the measured ones (in Carrier and Wei, arXiv:cond-mat/0403409), while its gaps are usually too narrow, and its spin splittings have had only one test against measurement (Sakano et al., arXiv:1205.3005)."}, "notes": ["The bands, and so the gap, were made self-consistent with spin–orbit coupling, with no atom moved.", "Coordinates of k are in the reciprocal axes of the conventional cell.", "The remaining notes are on the crystal's structure and ground state.", "The gap of a halide in r²SCAN+rVV10 is typically 25 to 35% too narrow, by our tests."], "structure": {"cell": {"a": 6.344, "c": 7.193}, "sites": [["Rb", "1a", 0, 0, 0], ["Li", "1d", "1/3", "2/3", 0.5], ["Ti", "1f", "2/3", "1/3", 0.5], ["Cl", "6l", 0.3778, 0.0203, 0.6893]], "relaxed_in": "r²SCAN+rVV10", "starting_structure": "a calculated one from the Alexandria database"}, "values": {"r²SCAN_gap_without_the_coupling_eV": 2.62, "r²SCAN_gap_with_the_coupling_eV": 2.61, "valence_top_at": "near k = (0.33, 0.33, 0.42)", "conduction_bottom_at": "Γ", "valence_spin_splitting_meV": 5, "conduction_spin_splitting_meV": 0, "conduction_spin_splitting_coefficient_α_eV_Å": "under 0.05"}, "ground_state": {"method": "r²SCAN+rVV10", "program": "dft", "energy_above_hull_meV_per_atom": 46, "magnetic_order": "none"}, "notes_on_the_results": {"notes": ["Without the coupling, the conduction edge at Γ has three levels within 133 meV. With it, the second pair of levels there lies 125 meV higher than the first, and the third 147 meV higher. The closest fit to one threefold level has a split-off energy of 37 meV. That doesn't count as a value, since unrelated levels can fit so small an energy by chance.", "Without the coupling, the valence edge isn't a threefold level that lies clear of the other bands, so it gets no split-off energy.", "Spins at the valence edge: the band's two branches lie 4.6 meV apart. The edge is a valley away from the k-points at which time reversal makes them meet, so it has no linear coefficient. Of such points the band comes nearest to the edge at M, 18 meV lower, near which its branches part by 2αk, with α of 0.08 eV Å along [2 1 0], 0.05 along [0 1 0], and next to nothing at right angles to both.", "Spins at the conduction edge: the band's two branches lie within 1 meV of each other. Near Γ they have no splitting that is linear in k, or one with a coefficient under 0.05 eV Å."]}, "run_times": {"this_property": ["r²SCAN single point, 2 runs (9 atoms): 8 s (4×4×4 k-mesh) and 18 s (192 k-points) on 4 vCPUs (Intel Xeon).", "r²SCAN single point with band energies, 3 runs (9 atoms, 4×4×4 k-mesh): from 5 s (bands at 12 k-points) to 17 s (bands at 55 k-points) on 4 vCPUs, summing to 30 s.", "r²SCAN+SOC single point with band energies (9 atoms, 4×4×4 k-mesh, with a search for the band edges over many further k-points): 19 s on 16 vCPUs (Intel Xeon).", "Together these used 8.8 vCPU-minutes."]}}